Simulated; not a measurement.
{"formula": "Sr2NiAuN", "space_group": "P4/mmm", "property": "plasma frequency and Fermi velocity", "method": {"name": "r²SCAN", "program": "The DFT code and BoltzTraP2 26.3.1", "known_error": "In our tests on 28 metals, its plasma frequencies missed the measured ones by 13% in the median and were mostly too high, most of all in the magnets Fe and FeSn, at 1.7 and 2.6 times the measured."}, "notes": ["BoltzTraP2 interpolated the bands from 195 irreducible k-points. The sums over the Fermi surface are at 300 K, without spin–orbit coupling. The plasma frequency is Drude's, unscreened. All electrons are taken to have one mean free path λ, which isn't calculated. Correlations that make electrons heavier are left out."], "caution": "The crystal's structure or ground state is in some doubt; see the notes after the results.", "values": {"plasma_frequency_eV": 3.31, "rms_fermi_velocity_1e5_m_per_s": 4.4, "resistivity_times_mean_free_path_1e-16_ohm_m2": 21.2, "lowest_plasma_frequency_eV": 2.82, "highest_plasma_frequency_eV": 4.13, "resistivity_times_mean_free_path_along_best_axis_1e-16_ohm_m2": 12.6, "resistivity_times_mean_free_path_along_worst_axis_1e-16_ohm_m2": 32.1}, "structure": {"cell": {"a": 5.386, "c": 3.577}, "sites": [["Sr", "2e", 0, 0.5, 0.5], ["Ni", "1a", 0, 0, 0], ["Au", "1c", 0.5, 0.5, 0], ["N", "1b", 0, 0, 0.5]], "relaxed_in": "r²SCAN", "starting_structure": "a calculated one from the Alexandria database"}, "ground_state": {"method": "r²SCAN", "program": "dft", "energy_above_hull_meV_per_atom": 35, "magnetic_order": "none", "kind_of_order_is_decided_in_this_method": false}, "notes_on_the_results": {"notes": ["The plasma frequency is 2.82 eV in the ab plane and 4.13 along c, with a root mean square of 3.31. On their own k-mesh, these sums have 0.45 states per eV and atom at the Fermi level.", "The resistivity times λ is 32.1 × 10⁻¹⁶ Ω m² in the ab plane and 12.6 along c, with a harmonic mean of 21.2.", "The remaining notes are on the crystal's structure and ground state.", "The magnetic order is undecided, since the lowest states are too close to rank with confidence."]}, "run_times": {"this_property": ["r²SCAN single point with band energies, 3 runs (5 atoms, 400 k-points): from 11 s (bands at 80 k-points) to 18 s (bands at 320 k-points) on 4 vCPUs (AMD EPYC), summing to 42 s.", "BoltzTraP2, band interpolation and Boltzmann transport, 2 runs (5 atoms, 4 bands): 5 s (80 irreducible k-points) and 6 s (195 irreducible k-points) on 4 vCPUs (AMD EPYC).", "Together these used 3.5 vCPU-minutes."]}}